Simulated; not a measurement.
{"formula": "C9H14N4NiS4", "space_group": "P-1", "property": "Bader charges", "method": {"name": "r²SCAN+rVV10, with Bader's analysis of the density", "program": "our DFT code", "known_error": "In our tests on over 100 crystals, our DFT code's and VASP's mean charges of an element differed by 0.01 e in the median, and by about 0.3 e at most, in perchlorates, where our DFT code's match a calculation with all the electrons."}, "notes": ["Sites are numbered by element in the order of the structure's list, and are given only where an element's atoms differ by 0.05 e or more.", "A Bader charge is not an oxidation state: in a salt it's usually smaller, and in an alloy it also counts how the atoms share the space.", "Our own script averages the atoms' charges, and gives any maximum of the density on a bond between two like atoms of a non-metal or metalloid to those atoms.", "The remaining notes are on the crystal's structure and ground state.", "In a crystal of molecules, the gap in r²SCAN+rVV10 was typically 35 to 45% narrower than by G₀W₀ in our tests."], "values": {"mean_charges_e": {"Ni": 0.74, "C": 0.19, "N": -0.86, "H": 0.07, "S": 0.0}, "charges_of_unlike_sites_e": {"C1": -0.02, "C2": 0.35, "C3": 0.67, "C4": -0.01, "C5": -0.15, "C6": 0.68, "C7": -0.15, "C8": 0.37, "C9": -0.02, "N1": -0.83, "N2": -0.89, "N3": -0.89, "N4": -0.82, "H1": 0.06, "H2": 0.04, "H3": 0.07, "H4": 0.06, "H5": 0.1, "H6": 0.08, "H7": 0.09, "H8": 0.07, "H9": 0.08, "H10": 0.08, "H11": 0.06, "H12": 0.03, "H13": 0.07, "H14": 0.07, "S1": -0.12, "S2": 0.14, "S3": -0.17, "S4": 0.16}, "mean_basin_volumes_Å3": {"Ni": 13.3, "C": 8.8, "N": 12.8, "H": 6.2, "S": 25.8}}, "structure": {"cell": {"a": 7.554, "b": 8.694, "c": 11.064, "alpha": 105.37, "beta": 103.74, "gamma": 96.82}, "sites": [["Ni", "2i", 0.1689, 0.386, 0.4227], ["C", "2i", 0.0207, 0.7289, 0.2263], ["C", "2i", 0.0887, 0.7425, 0.8326], ["C", "2i", 0.1042, 0.6544, 0.3275], ["C", "2i", 0.2267, 0.7691, 0.4517], ["C", "2i", 0.2427, 0.0634, 0.9803], ["C", "2i", 0.3274, 0.7196, 0.5629], ["C", "2i", 0.3444, 0.4735, 0.0845], ["C", "2i", 0.4066, 0.3971, 0.6706], ["C", "2i", 0.4444, 0.855, 0.6787], ["N", "2i", 0.0591, 0.5866, 0.8124], ["N", "2i", 0.0665, 0.4988, 0.3084], ["N", "2i", 0.3147, 0.5686, 0.5604], ["N", "2i", 0.4225, 0.5479, 0.6743], ["H", "2i", 0.0395, 0.6666, 0.1321], ["H", "2i", 0.0827, 0.8573, 0.2547], ["H", "2i", 0.1026, 0.0885, 0.9687], ["H", "2i", 0.129, 0.2832, 0.7867], ["H", "2i", 0.1423, 0.855, 0.4899], ["H", "2i", 0.2482, 0.4151, 0.1257], ["H", "2i", 0.2678, 0.5034, -0.0005], ["H", "2i", 0.2987, 0.0891, 0.904], ["H", "2i", 0.332, 0.1386, 0.0756], ["H", "2i", 0.3304, 0.8469, 0.4277], ["H", "2i", 0.4028, 0.8492, 0.7656], ["H", "2i", 0.4304, 0.9721, 0.6629], ["H", "2i", 0.41, 0.1571, 0.3033], ["H", "2i", 0.4396, 0.3949, 0.0576], ["S", "2i", 0.0173, 0.1661, 0.2778], ["S", "2i", 0.2463, 0.8573, 0.9822], ["S", "2i", 0.2678, 0.2372, 0.5394], ["S", "2i", 0.4734, 0.6634, 0.2009]], "relaxed_in": "r²SCAN+rVV10", "starting_structure": "a measured one from the Crystallography Open Database"}, "ground_state": {"method": "r²SCAN+rVV10", "program": "our DFT code", "energy_above_hull_meV_per_atom": 224, "magnetic_order": "none"}, "notes_on_the_results": {"notes": ["The remaining notes are on the crystal's structure and ground state.", "Its volume ends 5% smaller than in the measured structure from which it began. The calculation leaves out thermal and zero-point expansion."]}, "run_times": {"this_property": ["Our DFT code, r²SCAN+rVV10 single point with Bader charges (64 atoms, 72 k-points): 45 s on 16 vCPUs (AMD EPYC)."]}}